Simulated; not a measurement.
{"step": "SiH2Cl2* → SiHCl2* + H*", "covered_by": "iPr-dad*, 1 in the cell, or 0.6 a nm²", "abbreviations": {"iPr-dad": "1,4-diisopropyl-1,4-diazabutadiene, C8H16N2"}, "face": "NiSi(111)", "about": "Part of a network of reactions for the thermal atomic layer deposition of NiSi on itself. The slab was cut from the crystal at rev-vdW-DF2's lattice (a = 5.156, b = 3.364, c = 5.600 Å), and is 8.2 Å thick, with its lowest 57% of atoms held and Ni and Si outermost. In rev-vdW-DF2 it had the lowest surface energy, by only 1 to 3%, of 39 endings of 9 low-index faces that aren't polar, each in its smallest cell, at chemical potentials midway between those of the film's equilibria with its two neighbouring solids. In rev-vdW-DF2's tests of this slab with Cl, CO and an adatom, a finer k-mesh than the energies' moved an energy of adsorption by up to 0.01 eV (0.8%), a wider cell (where the site was the same) by 0.009 eV (0.7%), and more held layers by 0.03 eV (2.3%), where the percentages are of those energies' mean size.", "method": "Plane-wave PAW DFT in our DFT code. rev-vdW-DF2 made the structures and vibrations, from starts that learned potentials proposed, and r²SCAN+rVV10, optB88-vdW and RPBE are single points on those structures. optB88-vdW is close kin to rev-vdW-DF2, so their agreement shows little. RPBE has no dispersion, so it binds large fragments too weakly, to the slab and to each other. A star marks what is adsorbed. Energies are electronic, with no zero-point energy unless they say so. PET-MAD ran with D3 dispersion. The slab is Ni56Si64, with its lowest 68 atoms held, in a cell of 1.54 nm² by 25 Å, with a dipole correction. Its k-mesh is 2×2 shifted for structures and 3×3 shifted for energies, which are extrapolated from a Gaussian smearing of 0.2 eV. Each energy had a search for lower electronic states. rev-vdW-DF2's also tested for a magnet, and the other methods have spin only where it found one. In a bond or a structure the slab's atoms are marked (s) and the layer's (l), and z is from the slab's highest atom under the layer alone. Atoms count as bonded within 1.22 times the sum of their covalent radii plus 0.1 Å, and hollows of different stacking aren't told apart. Wavenumbers are with the slab held still, so by the reduced mass the stretch of a bond to one of its atoms is too low, by up to about half where that atom is much the lighter. The layer is held still too, so the stretch of a heavy atom's bond to one of its light atoms can be several times too low. The layer's copies are spectators, and whatever the equation names is added to them. Every structure has that same count, which stay whole on the slab but are arranged anew, and its energy is taken against the layer alone, as its own search arranged it, which needn't be the lowest way. What is added can squeeze the spectators into the rest of a small cell, which can cost more than on a wide face at this coverage. Only a metal atom that is added, bare or in a complex, may bond to spectators, and not if one of its ligands is their like. Any other bond to one counts as another species, and so as another step. Whether such a layer would form, or last at a process's temperature, isn't tested here. Each reactant and product is at its lowest found, in a cell of its own with the whole layer. But SiH2Cl2* was sought by landing the free molecule, so a lower form may lie behind a barrier. A path may pass through such a form, and the values still count from the given one.", "the_layer_alone_in_rev-vdW-DF2": {"copies_by_their_bonds": {"C to 1 Si; N to 1 Si (×2)": 1}}, "search": "The learned potential PET-MAD began 18 scans and 40 guesses with the bonds half made, tried tops in 112 further arrangements of the spectators, and refined the lowest. DFT tried 2 of its lowest paths, and a lower one may exist. Moves between sites, of the spectators too, are taken to be faster than the step.", "known_errors": ["Against 15 barriers of small molecules on Ru, Rh, Ir and NiAl, derived from measurements (three are those of functionals that match molecular beams, one of them RPBE), the mean absolute error was 0.41 eV (46% of the mean size) in rev-vdW-DF2, 0.50 (55%) in r²SCAN+rVV10, 0.35 (39%) in optB88-vdW and 0.16 (18%) in RPBE. On average rev-vdW-DF2 put the 7 from the gas 0.56 eV (77%) too low, the 5 splittings on the surface 0.29 eV (31%) too low and the 3 recombinations 0.28 eV (22%) too high. In rev-vdW-DF2, 29 differences between them of over 0.2 eV (0.87 on average) were 58% off, and 86% had the right sign. So rev-vdW-DF2 missed our pass mark (0.2 eV and 25%, with differences under 50% off and 85% right in sign). RPBE met it. Trends between faces are barely tested. No measured case had a halogen, a precursor or a large ligand, or was on Mo or a silicide.", "That check is of clean faces. Among spectators only two values were checked, water's binding among O on Ru and CO's barrier to burning among O on Rh (with 0.44 of a layer, against the measured 0.5), and the mean absolute error was 0.18 eV (20% of the mean size) in rev-vdW-DF2, 0.33 (37%) in r²SCAN+rVV10, 0.18 (21%) in optB88-vdW and 0.27 (30%) in RPBE. These are too few for a pass.", "A lower arrangement may exist. A fragment that is no step's reactant has seldom had such a start.", "Of 161 random states and tops on covered faces, a search twice as long from another seed found one lower by over 0.1 eV for 29 (18%), by 1.12 eV at most, and only a higher one for 25. It found one for 1 of the 2 that had none.", "In 14 random cases with no spin in the narrower cells, VASP's r²SCAN+rVV10 gave the saddles' heights over their two ends within 0.008 eV of this program's on average (1.0% of their mean size), and 0.04 eV at worst."], "outcome": "The top is a saddle that was converged on DFT's forces, with a negative curvature along its mode. DFT relaxations from its two sides gave the structures before and after it. Those could stop at 0.05 eV/Å, so either may be a shelf and no true minimum.", "top_above_the_reactants_eV": {"covered": {"rev-vdW-DF2": 0.32, "r²SCAN+rVV10": 0.32, "optB88-vdW": 0.37, "RPBE": 0.49, "range": "0.17 eV, 45% of their mean size (0.05 eV without RPBE)"}, "clean": {"rev-vdW-DF2": 0.18, "r²SCAN+rVV10": 0.16, "optB88-vdW": 0.27, "RPBE": 0.28}}, "top_above_the_free_molecule_eV": {"covered": {"rev-vdW-DF2": -0.15, "r²SCAN+rVV10": -0.15, "optB88-vdW": -0.19, "RPBE": 0.61, "range": "0.80 eV, 291% of their mean size (0.04 eV without RPBE)", "signs": "differ, but only by RPBE's"}, "clean": {"rev-vdW-DF2": -0.22, "r²SCAN+rVV10": -0.26, "optB88-vdW": -0.22, "RPBE": 0.48}}, "top_above_the_products_eV": {"covered": {"rev-vdW-DF2": 1.68, "r²SCAN+rVV10": 1.92, "optB88-vdW": 1.73, "RPBE": 1.61, "range": "0.31 eV, 18% of their mean size (0.24 eV without RPBE)"}, "clean": {"rev-vdW-DF2": 1.45, "r²SCAN+rVV10": 1.63, "optB88-vdW": 1.51, "RPBE": 1.48}}, "reaction_energy_eV": {"covered": {"rev-vdW-DF2": -1.36, "r²SCAN+rVV10": -1.6, "optB88-vdW": -1.35, "RPBE": -1.12, "range": "0.48 eV, 35% of their mean size (0.25 eV without RPBE)", "signs": "agree"}, "clean": {"rev-vdW-DF2": -1.27, "r²SCAN+rVV10": -1.47, "optB88-vdW": -1.24, "RPBE": -1.21}}, "rise_of_the_top_from_the_clean_face_eV": {"rev-vdW-DF2": 0.07, "r²SCAN+rVV10": 0.11, "optB88-vdW": 0.03, "RPBE": 0.13, "range": "0.10 eV, of values near zero (0.08 eV without RPBE)", "signs": "too near zero to tell"}, "rates": {"about": "By transition-state theory, at kT/h over the highest in free energy of the top and the two sides, with no tunnelling, diffusion or count of equivalent paths. Where two fragments meet, a constant is per site, and is to be multiplied by both coverages. The adsorbate's atoms vibrate harmonically on a rigid slab, with imaginary modes and those under 50 cm⁻¹ raised to that, which understates the entropy of what is loosely bound. They leave out the layer's own vibrations and the entropy of its arrangements.", "°C": [200, 300, 400], "forward": {"rev-vdW-DF2_zero_point_change_to_the_top_eV": -0.01, "rev-vdW-DF2_prefactor_over_the_top_at_300_°C_per_s": "4.1e+11", "log10_rate_constant_per_s": {"rev-vdW-DF2": [8.4, 8.9, 9.3], "r²SCAN+rVV10": [8.3, 8.9, 9.3], "optB88-vdW": [7.8, 8.4, 8.9], "RPBE": [6.5, 7.4, 8.0], "range": [1.9, 1.5, 1.3], "range_without_RPBE": [0.6, 0.5, 0.4]}}, "backward": {"rev-vdW-DF2_zero_point_change_to_the_top_eV": 0.0, "rev-vdW-DF2_prefactor_over_the_top_at_300_°C_per_s": "3.2e+12", "log10_rate_constant_per_s": {"rev-vdW-DF2": [-5.4, -2.3, -0.1], "r²SCAN+rVV10": [-8.0, -4.4, -1.9], "optB88-vdW": [-5.9, -2.7, -0.4], "RPBE": [-4.6, -1.7, 0.4], "range": [3.4, 2.7, 2.3], "range_without_RPBE": [2.6, 2.1, 1.8]}}, "from_the_gas": {"about": "Of an ideal gas that is trapped at every collision, and then either leaves or takes this step, on 15 sites a nm². It assumes a free way to where the path begins, which may be a ready hole in the layer, so the real chance may be orders of magnitude lower.", "collisions_per_site_and_s_at_10_Pa": [8000.0, 7300.0, 6700.0], "log10_chance_per_collision_if_the_way_in_is_free": {"rev-vdW-DF2": [-2.8, -2.9, -3.0], "r²SCAN+rVV10": [-2.8, -2.9, -3.0], "optB88-vdW": [-2.4, -2.6, -2.7], "RPBE": [-10.9, -9.6, -8.7], "range": [8.5, 7.0, 6.0], "range_without_RPBE": [0.4, 0.3, 0.3]}}}, "in_rev-vdW-DF2": {"apart": {"SiH2Cl2*": "no bond to the slab", "SiHCl2*": "Si to 1 Si", "H*": "H to 1 Si"}, "along_the_path": {"before": {"eV_against_the_top_on_the_structures_mesh": -0.25, "parting_Si2–H4_Å": 1.48, "bonded": "it lies clear of the slab"}, "top": {"eV_against_the_top_on_the_structures_mesh": 0.0, "parting_Si2–H4_Å": 1.58, "bonded": "Si to 1 Ni; H to 1 Ni"}, "after": {"eV_against_the_top_on_the_structures_mesh": -0.23, "parting_Si2–H4_Å": 2.65, "bonded": "Si to 1 Ni and 1 Si; H to 1 Ni and 1 Si"}}, "at_the_top": {"bonds_to_the_slab_Å": {"Si2–Ni(s)": [2.63], "H4–Ni(s)": [1.62]}, "own_bonds_Å": {"Cl1–Si2": 2.09, "Si2–H3": 1.49, "Si2–H4": 1.58, "Si2–Cl5": 2.08}, "bader_charge_e": -0.15, "bader_charges_e": {"Cl1": -0.75, "Si2": 2.54, "H3": -0.63, "H4": -0.55, "Cl5": -0.75}, "work_function_eV": {"the_layer_alone": 3.88, "with_it": 4.2}, "wavenumbers_cm-1": "43i 28 29 51 96 165 224 438 497 592 687 690 1311 1495 2152", "to_the_nearest_spectators_Å": ["Cl1–H(l) 3.30"], "structure_Å": "Cl1 0.00 0.00 3.58; Si2 1.19 1.16 2.32; H3 0.56 2.51 2.26; H4 1.57 0.05 1.26; Cl5 3.02 1.39 3.30; Ni(s) 1.43 0.64 -0.24; H(l) 1.71 -2.58 2.44"}}, "notes": ["Some of the clean face's values are from a cell of another width.", "The two faces' tops are bound in unlike ways, so their difference includes a change of path.", "In RPBE the reactant lies above the free molecule at this structure, so barriers and rates from that state mean little there."], "run_times": ["a search for a fragment's layers with the learned potential PET-MAD (276 atoms): 7,691 s on 16 vCPUs (AMD EPYC).", "anneals by molecular dynamics, and relaxations with a learned potential, and not DFT (146 atoms): 81 s on one shared H100.", "relaxations with a learned potential, and not DFT (146 atoms): 2 s on one shared H100.", "rev-vdW-DF2 relaxation of a slab in our DFT code, 4 runs (146 atoms): 213 to 655 s each on 16 vCPUs (AMD EPYC).", "rev-vdW-DF2 single point on a slab in our DFT code, with a search for lower electronic states, 4 runs (146 to 151 atoms): 151 to 984 s each on 16 vCPUs (AMD EPYC, Intel Xeon).", "a search for a fragment's poses with the learned potential PET-MAD (125 atoms): 690 s on 16 vCPUs (AMD EPYC).", "a search for a step's saddles with the learned potential PET-MAD, 2 runs (125 to 151 atoms): 2,945 to 4,098 s each on 16 vCPUs (AMD EPYC, Intel Xeon).", "a search for a fragment's poses among spectators with the learned potential PET-MAD (151 atoms): 655 s on 16 vCPUs (AMD EPYC).", "rev-vdW-DF2 search for a saddle and its ends in our DFT code, with the learned potential PET-MAD choosing the steps (151 atoms): 1,049 s on 16 vCPUs (AMD EPYC).", "r²SCAN+rVV10 single point on a slab in our DFT code, with a search for lower electronic states, 2 runs (146 to 151 atoms): 288 to 471 s each on 16 vCPUs (AMD EPYC).", "optB88-vdW single point on a slab in our DFT code, with a search for lower electronic states, 2 runs (146 to 151 atoms): 205 to 265 s each on 16 vCPUs (Intel Xeon).", "RPBE single point on a slab in our DFT code, with a search for lower electronic states, 2 runs (146 to 151 atoms): 93 to 101 s each on 16 vCPUs (AMD EPYC).", "rev-vdW-DF2 force constants of an adsorbate by finite differences in our DFT code (151 atoms): 664 s on 16 vCPUs (AMD EPYC)."]}